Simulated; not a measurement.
{"formula": "LaIrCuSi2", "space_group": "I-4m2", "property": "orbital make-up of the electronic states", "method": {"name": "r²SCAN, with Löwdin's projections of the states", "program": "our DFT code", "known_error": "In our tests on 61 crystals, our DFT code and VASP agreed within 0.05 eV on a centre and 1 point on a share nine times in ten, but another choice of orbitals often changes a share by 10 to 60% of itself, and typically moves a centre by 0.1 eV, or by 0.3 for an early metal's d and 0.7 for a metal's p."}, "notes": ["Our DFT code projects the states on free atoms' orbitals, made orthogonal by Löwdin's method, and our own script averages over energy, so counts and shares are approximate.", "A shell's centre is the mean energy of the middle 80% of its filled states, over all its element's atoms, and its marks are the means around their 10% and 90% points. Its count includes its share of the bonds, so a formally empty shell has one too.", "Energies are from the Fermi level, and states are counted down to −12 eV, or −17 for La 5d and Si 3p. A shell may have gaps between its marks, so its centre is a mean and needn't be a level. Weight in a distant band can pull a mark far out, and the centre too.", "Densities of states are of both spins, and are converged to about 5%, except beside narrow peaks and in dips. Those at the Fermi level are averaged over about 0.1 eV, so beside a steep edge they take in its tail.", "The rest of the states lies in shells that aren't named, such as most elements' outer s, or in no orbital, as between the atoms. Most metals' empty p shells aren't projected on, so their neighbours' counts and shares take in part of that weight.", "The d shell of La is wide enough to take in part of the neighbours' states, so its weight in the filled states and at the Fermi level can be too high.", "The f shell of La is empty in the free atom, so its count is mixed in from other states, and its weight in the filled states and at the Fermi level depends much on the projection.", "These states are calculated without spin–orbit coupling, which would split Ir 5d."], "values": {"filled_shells": {"La 5d": {"electrons_per_atom": 2.3, "centre_eV": -2.87, "lower_mark_eV": -8.3, "upper_mark_eV": -0.3}, "La 4f": {"electrons_per_atom": 0.2, "centre_eV": -2.22, "lower_mark_eV": -5.8, "upper_mark_eV": -0.2}, "Ir 5d": {"electrons_per_atom": 8.1, "centre_eV": -3.24, "lower_mark_eV": -5.5, "upper_mark_eV": -1.0}, "Cu 3d": {"electrons_per_atom": 9.7, "centre_eV": -3.66, "lower_mark_eV": -4.7, "upper_mark_eV": -2.5}, "Si 3p": {"electrons_per_atom": 3.0, "centre_eV": -3.69, "lower_mark_eV": -7.2, "upper_mark_eV": -0.7}}, "states_at_the_fermi_level_per_eV_per_atom": 0.47, "mean_states_per_eV_per_atom_in_ranges_from_the_fermi_level": {"−1.5 to 0 eV": 0.58, "−0.3 to 0 eV": 0.45, "0 to 0.3 eV": 0.61, "0 to 1.5 eV": 0.37}, "shares_at_the_fermi_level_percent": {"La 5d": 26, "Si 3p": 26, "Ir 5d": 25, "Cu 3d": 7, "La 4f": 4, "the rest": 12}, "states_at_the_fermi_level_per_eV_per_atom_of_its_element": {"La 5d": 0.62, "La 4f": 0.085, "Ir 5d": 0.59, "Cu 3d": 0.16, "Si 3p": 0.31}}, "structure": {"cell": {"a": 4.151, "c": 10.111}, "sites": [["La", "2a", 0, 0, 0], ["Ir", "2c", 0, 0.5, 0.25], ["Cu", "2d", 0, 0.5, 0.75], ["Si", "4e", 0, 0, 0.3735]], "relaxed_in": "r²SCAN", "starting_structure": "a calculated one from the Open Quantum Materials Database"}, "ground_state": {"method": "r²SCAN", "program": "our DFT code", "energy_above_hull_meV_per_atom": 91, "magnetic_order": "none"}, "notes_on_the_results": {"notes": ["Within 1.5 eV of the Fermi level the density of states, per eV and atom and averaged over about 0.1 eV, is highest (0.79) at −0.85 eV. It stays above half of that from −1.08 to +0.53 eV. Within 1.5 eV of the Fermi level it is lowest (0.20) at +1.15 eV."]}, "run_times": {"this_property": ["Our DFT code, r²SCAN single point with density of states (5 atoms, 9×9×9 k-mesh, 17×17×17 k-mesh for the density of states): 47 s on 4 vCPUs (Intel Xeon)."]}}